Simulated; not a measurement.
{"formula": "K2NpSnSe4", "space_group": "P2/m", "property": "electric field gradients and quadrupole couplings", "method": {"name": "r²SCAN+rVV10", "program": "dft", "known_error": "In our tests on 74 crystals, none a known magnet or with a U, 83 quadrupole couplings lay typically 10% from the measured ones, but small ones can be far off, and in four salts with nearly degenerate d orbitals Fe's Mössbauer splittings were mostly 1.6 to 3 times too large."}, "notes": ["The gradients are for atoms at rest. Vzz is the tensor's principal value of largest size. A coupling is the size of eQVzz/h, for the isotope's tabulated quadrupole moment Q (Stone, IAEA, INDC(NDS)-0833, 2021). A site's number counts its element's sites in the structure's order.", "Spin–orbit coupling is left out, which can move the gradients at and beside Np and Sn. In our tests it moved some heavy elements' by next to nothing, and Bi's in Bi₂Se₃ by over half.", "The gradients are those of the magnetic state, whose order, uneven filling of the orbitals or slight distortion can give a site a gradient or an asymmetry that the structure's symmetry forbids. Where it makes a site's atoms differ, the largest is given. An NQR line leaves out the hyperfine field of that order, which would split it.", "The remaining notes are on the crystal's structure and ground state.", "A partly filled 5f shell has several states in r²SCAN, and a calculation can end in one that is up to 0.1 eV per atom above the lowest, with another gap and another ranking of the magnetic orders.", "The ground state's moments on neptunium are the spins alone, without the orbital moments that spin–orbit coupling brings. The real moments on neptunium, and their order, may be quite different, or they may vanish.", "r²SCAN puts the filled 5f levels of neptunium too high and the empty ones too low, so the real gap may be much wider than r²SCAN's.", "r²SCAN+rVV10 can choose the wrong magnetic order, or give one to a crystal that really has none."], "structure": {"cell": {"a": 7.511, "b": 4.262, "c": 7.798, "beta": 107.71}, "sites": [["K", "1a", 0, 0, 0], ["K", "1e", 0.5, 0.5, 0], ["Np", "1f", 0, 0.5, 0.5], ["Sn", "1g", 0.5, 0, 0.5], ["Se", "2m", 0.2249, 0, 0.7065], ["Se", "2n", 0.2458, 0.5, 0.2926]], "relaxed_in": "r²SCAN+rVV10", "starting_structure": "a calculated one from the Alexandria database"}, "values": {"sites": {"K1": {"Vzz_1e21_V_per_m2": -1.4, "asymmetry": 0.3, "Vzz_axis": "at 45° to its shortest bond (to Se)", "isotope": "39K", "quadrupole_coupling_size_MHz": 2.05, "highest_NQR_line_MHz": 1.04}, "K2": {"Vzz_1e21_V_per_m2": -0.95, "asymmetry": 0.39, "Vzz_axis": "at 44° to its shortest bond (to Se)", "isotope": "39K", "quadrupole_coupling_size_MHz": 1.39, "highest_NQR_line_MHz": 0.714}, "Np": {"Vzz_1e21_V_per_m2": null}, "Sn": {"Vzz_1e21_V_per_m2": 1.94, "asymmetry": 0.03}, "Se1": {"Vzz_1e21_V_per_m2": 7.04, "asymmetry": 0.22}, "Se2": {"Vzz_1e21_V_per_m2": -7.46, "asymmetry": 0.11}}}, "ground_state": {"method": "r²SCAN+rVV10", "program": "dft", "energy_above_hull_meV_per_atom": 13, "magnetic_order": "antiferromagnetic"}, "notes_on_the_results": {"notes": ["In 10²¹ V/m², Vzz comes out as +12.0 (asymmetry 0.80) at Np. That isn't given as a value, since the f shell may be partly filled, and this calculation can't be relied on for which of its orbitals are filled."]}, "run_times": {"this_property": ["r²SCAN+rVV10 single point with electric field gradients (16 atoms, 80 k-points, spin-polarised): 62 s on 16 vCPUs (AMD EPYC)."]}}